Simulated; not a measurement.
{"formula": "Na3Mn2US6", "space_group": "C2/m", "property": "Bader charges", "method": {"name": "r²SCAN, with Bader's analysis of the density", "program": "our DFT code", "known_error": "In our tests on over 100 crystals, our DFT code's and VASP's mean charges of an element differed by 0.01 e in the median, and by about 0.3 e at most, in perchlorates, where our DFT code's match a calculation with all the electrons."}, "notes": ["A Bader charge is not an oxidation state: in a salt it's usually smaller, and in an alloy it also counts how the atoms share the space.", "Our own script averages the atoms' charges, and gives any maximum of the density on a bond between two like atoms of a non-metal or metalloid to those atoms.", "The values leave out spin–orbit coupling.", "The remaining notes are on the crystal's structure and ground state.", "A partly filled 5f shell has several states in r²SCAN, and a calculation can end in one that is up to 0.1 eV per atom above the lowest, with another gap and another ranking of the magnetic orders.", "The ground state's moments on uranium are the spins alone, without the orbital moments that spin–orbit coupling brings. The real moments on uranium, and their order, may be quite different, or they may vanish.", "r²SCAN puts the filled 5f levels of uranium too high and the empty ones too low, so the real gap may be much wider than r²SCAN's.", "With spin–orbit coupling a gap in r²SCAN is usually too narrow, so it needn't be nearer the real one than the gap without.", "r²SCAN can choose the wrong magnetic order, or give one to a crystal that really has none."], "caution": "The crystal's structure or ground state is in some doubt; see the notes after the results.", "structure": {"cell": {"a": 6.548, "b": 11.342, "c": 6.959, "beta": 108.25}, "sites": [["Na", "2a", 0, 0, 0], ["Na", "4g", 0, 0.3325, 0], ["Mn", "4h", 0, 0.1666, 0.5], ["U", "2d", 0, 0.5, 0.5], ["S", "4i", 0.2381, 0, 0.7194], ["S", "8j", 0.2407, 0.3324, 0.7198]], "relaxed_in": "r²SCAN", "starting_structure": "a calculated one from the Alexandria database"}, "values": {"mean_charges_e": {"Na": 0.86, "Mn": 1.3, "U": 2.19, "S": -1.23}, "mean_basin_volumes_Å3": {"Na": 9.1, "Mn": 11.7, "U": 18.0, "S": 29.5}}, "ground_state": {"method": "r²SCAN", "program": "our DFT code", "energy_above_hull_meV_per_atom": 0, "magnetic_order": "ferrimagnetic", "kind_of_order_is_decided_in_this_method": false}, "notes_on_the_results": {"notes": ["The remaining notes are on the crystal's structure and ground state.", "The magnetic order is undecided, since the lowest states are too close to rank with confidence.", "The gap depends on the order: in r²SCAN and on the same k-points, another state, with opposed spins and no net moment, has a gap that is 0.05 eV wider."]}, "run_times": {"this_property": ["Our DFT code, r²SCAN single point with Bader charges (12 atoms, 192 k-points, spin-polarised): 62 s on 16 vCPUs (Intel Xeon)."]}}